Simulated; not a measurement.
{"formula": "MgHgO2", "space_group": "R-3m", "property": "large polarons", "method": {"name": "r²SCAN, by Fröhlich's model and Feynman's solution of it, from the band masses, the Born charges and the vibrations at Γ", "program": "dft", "known_error": "In our tests on six simple semiconductors and halides, the electrons' coupling lay within 20% of the value that follows from measurements in five (listed by Devreese, arXiv:cond-mat/0004497) and was half of it in CuCl (whose measured phonon we took from memory), and holes, edges of d or f bands and compounds of Pb, Bi or Po weren't tested."}, "notes": ["Spin–orbit coupling is left out. Where the edge is made of the p, d or f levels of Hg, it can change a mass severalfold, and the other values change with the mass.", "Masses are in electron masses, at the polar phonons' energy from each band edge, and α is the Fröhlich coupling. The model leaves out short-range forces, which can trap a carrier whatever its α.", "Here k is in the reciprocal vectors of the cell that is given.", "The remaining notes are on the crystal's structure and ground state.", "The gap in r²SCAN is typically 20 to 30% too narrow, by our tests.", "With spin–orbit coupling a gap in r²SCAN is usually too narrow, so it needn't be nearer the real one than the gap without."], "caution": "Some of these results are doubtful; see the notes after them.", "values": {"electron_frohlich_coupling": 0.847, "electron_polaron_binding_meV": 58, "electron_polaron_mass_m_e": 0.54, "hole_frohlich_coupling": 1.75, "hole_polaron_binding_meV": 119, "hole_polaron_mass_m_e": 3.3, "mean_longitudinal_polar_phonon_meV": 67}, "structure": {"cell": {"a": 3.199, "c": 18.041}, "sites": [["Mg", "3a", 0, 0, 0], ["Hg", "3b", 0, 0, 0.5], ["O", "6c", 0, 0, 0.3905]], "relaxed_in": "r²SCAN", "starting_structure": "a calculated one, made by putting other elements into a structure from the Materials Project or the Crystallography Open Database and relaxing it with the learned potential PET-OMat"}, "ground_state": {"method": "r²SCAN", "program": "dft", "energy_above_hull_meV_per_atom": 0, "magnetic_order": "none"}, "notes_on_the_results": {"notes": ["ε∞ is 4.84 and ε₀ is 8.20, and 1/ε∞ − 1/ε₀, as a mean over directions, is 0.0848. The longitudinal polar modes that screen most lie between 53 and 89 meV.", "Electrons, at a point near k = (0.47, 0, 1.11): the conductivity mass is 0.45, and α uses ⟨√m⟩² = 0.49. Summed over the polar modes, α is 0.85, and with a mean phonon of 68 meV the length √(ħ/2mω) is 10.7 Å. The polaron is bound by 57.9 meV, and its mass is 0.54. With the band's anisotropy, the coupling is taken to add to the polaron's mass as α = 0.96 would in a round band. By direction and band, the masses run from about 0.26 to 0.97 or more, so one mass stands for them only roughly. Another valley, 0.08 eV further from the gap, is left out.", "Holes, at the zone-boundary point k = (0, 0, 1.5): the conductivity mass is 2.2, and α uses ⟨√m⟩² = 2.0, over 2 bands. Summed over the polar modes, α is 1.75, and with a mean phonon of 66 meV the length √(ħ/2mω) is 5.3 Å. The polaron is bound by 119 meV, and its mass is 3.3. With the band's anisotropy, the coupling is taken to add to the polaron's mass as α = 2.00 would in a round band. The bands' mixing, which is left out, would make the polaron heavier. By direction and band, the masses run from about 0.75 to 7.3 or more, so one mass stands for them only roughly. So heavy a carrier, with so short a length, may really be a small polaron, which this model doesn't describe."]}, "run_times": {"this_property": ["r²SCAN DFPT Γ-point phonons, permittivity and Born charges with their ground state (4 atoms, 338 k-points, 2,704-point k-mesh for the field's response in a reduced basis): 6.8 min on 16 vCPUs (AMD EPYC).", "r²SCAN single point with band energies, 7 runs (4 atoms, 196 k-points): from 2 s (bands at 1 k-point) to 6 s (bands at 197 k-points) on 4 vCPUs, summing to 19 s.", "Together these used 1.8 vCPU-hours."]}}